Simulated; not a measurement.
{"material": "amorphous Hf₀.₈Al₀.₂O₁.₉ on monolayer MoTe₂", "family": "amorphous insulators on monolayer channels", "design": {"channel": "MoTe2", "host": "Hf", "guest": "Al", "share": 0.2, "nitrogen": 0}, "what": "one periodic stack of amorphous Hf₀.₈Al₀.₂O₁.₉ and monolayer MoTe₂, with two interfaces", "formula": "Al10Hf40Mo12H8O99Te24", "method": "A stack is periodic, with one perfect trigonal prismatic sheet of 12 formula units between the two faces of a film of the insulator. The film was melted and quenched alone by the learned potential PET-MAD, with every mass set to 25 u, and four hydrogens on each face, which extra anions balance (two H₂O in an oxide). Restraints kept it within 21 Å, the anions apart, and each hydrogen on an anion near its face. That potential, with D3's dispersion, laid the sheet on the film and set the stack's height. Then r²SCAN+rVV10 relaxed its atoms for up to about eight steps at Γ, and r²SCAN at one other k-point lined up the sheet and the film's middle by the potentials at their atoms. The insulator's edges are medians over 6 cells of the glass alone, which PET-MAD quenched and r²SCAN relaxed. They are from PBE0 with 1/ε∞ of exact exchange, in one snapshot of PET-MAD's zero-point and 300 K vibrations. The sheet is cut from the 2H crystal, as r²SCAN+rVV10 relaxes that. Its edges are the free sheet's in HSE06, each moved as spin–orbit coupling moves r²SCAN's. The code is our DFT code, but for the crystal, the spin–orbit shifts and the glass's ε∞, which are VASP's.", "check_against_measurements": {"summary": "This method failed its check, against 20 barriers for holes by photoemission on MoS₂ and WS₂ of one or more layers. A change of insulator was 1.31 eV off (root mean square), where 0.5 was allowed and predicting no change gives 1.28. The values were 1.0 eV off, and the worst, one each of TiO₂ and ZnO, 2.5 eV. Three changes of channel on silica were 0.95 eV off, against 0.57. Six conduction edges by internal photoemission were from 0.4 eV too low to 1.4 eV too high. These figures are from before hydrogen was tethered to the anions in the melt. The channel's gap, which the barrier for electrons subtracts, is unchecked, as are the density, the permittivity and the bonds.", "properties": {}}, "caveats": ["The barriers rest on the dipoles of the film's faces, which the potential and the assumed amount of hydrogen set, and the standard errors leave that out. The potential feels no long-range field, and nothing keeps a film unpolarised. So a stack's barriers are for the film's middle, between faces whose own can differ by 2 eV. An insulator that is grown on a sheet may meet it quite differently, and its screening of the sheet's gap isn't included.", "A stack has a gap if r²SCAN gives it over 0.3 eV at its one k-point. The others are averaged in, and the mean is unsound if they are the majority.", "By our own rule, a cell is partly crystallised if its cations' strongest Bragg peak is over half a perfect crystal's. Glassy ones have 0.15 to 0.4 of it, and some lie between.", "The hybrid's gaps of these glasses can miss those of real films by about 2 eV either way. Silica's is 9.9 eV against a measured 8.9 (Afanas'ev and Stesmans, 2000).", "The quick quench leaves defects in some films, such as molecules of water, or silicon with under four anions."], "this_stack": {"electron_barrier_ev": 1.721, "hole_barrier_ev": 3.295, "r2scan_gap_at_one_k_point_ev": 1.529}, "mean_of_all_stacks": {"electron_barrier_ev": 1.802, "hole_barrier_ev": 3.215, "percent_with_a_gap": 100.0}, "partly_crystallised": false, "strongest_bragg_peak_of_the_cations": 0.192, "closest_pair_across_without_hydrogen": {"atoms": "Te–O", "angstrom": 3.17}, "hydrogens_on_no_anion": 0, "oxygens_with_two_or_more_hydrogens": 0, "quench_ps": 13.8, "structure_from_learned_potential": {"lattice_angstrom": [[12.271, 0.0, 0.0], [-6.135, 10.627, 0.0], [0.0, 0.0, 26.223]], "sites_fractional": [["Mo", 0.1695, 0.6967, 0.0636], ["Te", 0.834, 0.3623, 0.995], ["Te", 0.8367, 0.3636, 0.1329], ["Mo", 0.3346, 0.0285, 0.0643], ["Te", 0.0027, 0.6958, 0.9953], ["Te", 0.003, 0.6962, 0.1326], ["Mo", 0.1697, 0.1961, 0.063], ["Te", 0.836, 0.8625, 0.9954], ["Te", 0.835, 0.8615, 0.1316], ["Mo", 0.3363, 0.5299, 0.0633], ["Te", 0.0024, 0.1959, 0.995], ["Te", 0.0032, 0.199, 0.1304], ["Mo", 0.5028, 0.8631, 0.0641], ["Te", 0.1698, 0.5303, 0.9947], ["Te", 0.1687, 0.5292, 0.1316], ["Mo", 0.5031, 0.3632, 0.0631], ["Te", 0.1696, 0.0284, 0.9949], ["Te", 0.168, 0.0299, 0.1325], ["Mo", 0.6687, 0.6958, 0.0637], ["Te", 0.3364, 0.3625, 0.9946], ["Te", 0.3367, 0.3633, 0.1313], ["Mo", 0.8357, 0.0295, 0.0637], ["Te", 0.5027, 0.6965, 0.9952], ["Te", 0.5023, 0.6958, 0.1325], ["Mo", 0.6699, 0.1964, 0.0644], ["Te", 0.3364, 0.8632, 0.9953], ["Te", 0.3355, 0.8625, 0.1326], ["Mo", 0.8366, 0.5294, 0.0642], ["Te", 0.5014, 0.1927, 0.9963], ["Te", 0.5025, 0.1981, 0.1315], ["Mo", 0.0029, 0.8625, 0.0638], ["Te", 0.6711, 0.5305, 0.9955], ["Te", 0.6696, 0.5292, 0.1322], ["Mo", 0.002, 0.3644, 0.0627], ["Te", 0.6691, 0.0295, 0.9956], ["Te", 0.6697, 0.0298, 0.133], ["O", 0.2556, 0.6278, 0.4361], ["Hf", 0.3981, 0.1447, 0.4704], ["Hf", 0.5357, 0.9413, 0.6548], ["O", 0.9986, 0.5878, 0.6494], ["O", 0.9886, 0.0549, 0.584], ["Hf", 0.2013, 0.2197, 0.4179], ["O", 0.5002, 0.0847, 0.2377], ["O", 0.3541, 0.1519, 0.7256], ["Hf", 0.6546, 0.6812, 0.659], ["O", 0.3187, 0.7737, 0.5218], ["O", 0.4011, 0.2924, 0.5088], ["Hf", 0.9289, 0.6286, 0.5005], ["O", 0.0165, 0.5215, 0.5246], ["O", 0.3842, 0.6142, 0.5483], ["O", 0.9507, 0.2881, 0.621], ["O", 0.0163, 0.1746, 0.4204], ["O", 0.4345, 0.845, 0.2598], ["O", 0.9148, 0.6928, 0.7572], ["O", 0.0802, 0.8314, 0.6671], ["O", 0.1175, 0.0248, 0.7204], ["O", 0.5432, 0.4122, 0.7113], ["O", 0.3745, 0.3444, 0.7953], ["Al", 0.5703, 0.8613, 0.29], ["O", 0.7951, 0.0962, 0.5482], ["O", 0.3226, 0.3729, 0.3483], ["Hf", 0.7486, 0.5515, 0.7391], ["Hf", 0.9335, 0.7169, 0.6198], ["O", 0.9816, 0.3871, 0.7214], ["O", 0.91, 0.3002, 0.459], ["O", 0.1876, 0.107, 0.4758], ["Al", 0.6245, 0.2656, 0.5627], ["Hf", 0.2002, 0.7454, 0.6698], ["Hf", 0.2797, 0.8029, 0.4475], ["Hf", 0.0952, 0.9153, 0.3374], ["Hf", 0.5775, 0.0166, 0.4003], ["Hf", 0.8514, 0.9869, 0.2858], ["O", 0.4132, 0.2416, 0.3005], ["Hf", 0.5109, 0.3862, 0.3585], ["O", 0.5205, 0.8661, 0.3518], ["Hf", 0.0723, 0.8554, 0.7613], ["O", 0.8797, 0.5516, 0.2492], ["O", 0.677, 0.7995, 0.2918], ["Hf", 0.9901, 0.6129, 0.3835], ["O", 0.6817, 0.8464, 0.5362], ["O", 0.1481, 0.4382, 0.5604], ["Al", 0.797, 0.1782, 0.6022], ["O", 0.4702, 0.1347, 0.5455], ["Hf", 0.1943, 0.6206, 0.5596], ["O", 0.3227, 0.3824, 0.5756], ["Hf", 0.7786, 0.9373, 0.5954], ["O", 0.7532, 0.7868, 0.4011], ["O", 0.7512, 0.3925, 0.7065], ["O", 0.7309, 0.2865, 0.2708], ["O", 0.1626, 0.7555, 0.5881], ["O", 0.5169, 0.6591, 0.4672], ["O", 0.9229, 0.1402, 0.3243], ["O", 0.0318, 0.8842, 0.4058], ["O", 0.2157, 0.1866, 0.6295], ["O", 0.4265, 0.8026, 0.7013], ["O", 0.484, 0.8863, 0.4584], ["Al", 0.6497, 0.5198, 0.5619], ["O", 0.6243, 0.4883, 0.8015], ["Hf", 0.8956, 0.4069, 0.6649], ["O", 0.2337, 0.0283, 0.5784], ["Hf", 0.556, 0.2591, 0.6985], ["Hf", 0.3613, 0.5364, 0.6219], ["O", 0.9203, 0.8693, 0.31], ["O", 0.131, 0.8126, 0.8235], ["O", 0.2927, 0.6461, 0.3315], ["O", 0.5673, 0.2213, 0.7762], ["Hf", 0.0719, 0.9914, 0.5349], ["O", 0.1682, 0.1119, 0.3485], ["Hf", 0.504, 0.3042, 0.8234], ["O", 0.7215, 0.2649, 0.6138], ["O", 0.8614, 0.5096, 0.4421], ["O", 0.7488, 0.1976, 0.3818], ["O", 0.2695, 0.966, 0.298], ["O", 0.1894, 0.2256, 0.2499], ["Hf", 0.3277, 0.8203, 0.322], ["O", 0.3125, 0.5257, 0.7683], ["O", 0.829, 0.8115, 0.6221], ["O", 0.5332, 0.0889, 0.3308], ["O", 0.1373, 0.2604, 0.7567], ["O", 0.6215, 0.822, 0.6424], ["O", 0.8199, 0.6983, 0.4696], ["Hf", 0.1077, 0.2647, 0.5969], ["O", 0.193, 0.6377, 0.7315], ["Al", 0.6551, 0.6472, 0.4488], ["O", 0.9171, 0.4406, 0.3526], ["O", 0.7128, 0.3213, 0.5089], ["O", 0.5555, 0.3262, 0.8948], ["Hf", 0.7294, 0.6884, 0.3353], ["Al", 0.6415, 0.128, 0.2788], ["O", 0.3477, 0.1175, 0.8214], ["O", 0.5318, 0.0674, 0.7064], ["Hf", 0.8773, 0.0991, 0.4794], ["Hf", 0.2417, 0.0346, 0.6658], ["Hf", 0.1536, 0.4147, 0.7291], ["O", 0.588, 0.5621, 0.3894], ["O", 0.5722, 0.3665, 0.5865], ["Hf", 0.4111, 0.0284, 0.7708], ["O", 0.113, 0.4027, 0.3715], ["Hf", 0.4834, 0.5197, 0.7586], ["O", 0.4605, 0.5761, 0.6853], ["Al", 0.2661, 0.239, 0.3066], ["O", 0.8597, 0.6344, 0.3499], ["O", 0.9565, 0.0443, 0.2261], ["O", 0.5629, 0.5781, 0.5966], ["O", 0.3875, 0.242, 0.4092], ["Al", 0.4174, 0.1006, 0.2945], ["Hf", 0.509, 0.7913, 0.5136], ["O", 0.3383, 0.9247, 0.6418], ["O", 0.0827, 0.7116, 0.4511], ["Hf", 0.7769, 0.4423, 0.3057], ["O", 0.084, 0.0016, 0.813], ["Al", 0.893, 0.8454, 0.4374], ["O", 0.3543, 0.915, 0.3888], ["O", 0.1256, 0.7565, 0.341], ["O", 0.3981, 0.8754, 0.8038], ["O", 0.9988, 0.8085, 0.5462], ["O", 0.7295, 0.0217, 0.4372], ["O", 0.2688, 0.6386, 0.6301], ["Al", 0.0202, 0.3766, 0.5119], ["Hf", 0.4112, 0.4767, 0.5051], ["O", 0.2486, 0.9017, 0.7305], ["O", 0.5522, 0.1522, 0.4404], ["O", 0.2016, 0.3988, 0.6579], ["O", 0.5008, 0.9202, 0.5783], ["O", 0.289, 0.4037, 0.4478], ["Hf", 0.2816, 0.5267, 0.3835], ["O", 0.9266, 0.9621, 0.4841], ["Hf", 0.2215, 0.1626, 0.7734], ["Hf", 0.3644, 0.7201, 0.7657], ["O", 0.2919, 0.9573, 0.4881], ["O", 0.6412, 0.5064, 0.3023], ["Hf", 0.9384, 0.2622, 0.3764], ["O", 0.432, 0.1724, 0.6406], ["O", 0.0372, 0.2396, 0.5223], ["O", 0.7314, 0.0497, 0.6431], ["O", 0.5965, 0.5224, 0.4989], ["O", 0.7775, 0.6075, 0.6629], ["O", 0.694, 0.0167, 0.2724], ["Hf", 0.7384, 0.3163, 0.435], ["O", 0.5147, 0.6945, 0.7939], ["Hf", 0.3399, 0.9322, 0.5628], ["O", 0.815, 0.5788, 0.5645], ["O", 0.6573, 0.3663, 0.3759], ["O", 0.6675, 0.6621, 0.7349], ["Hf", 0.373, 0.2383, 0.5837], ["H", 0.2376, 0.274, 0.221], ["H", 0.0429, 0.115, 0.232], ["H", 0.4631, 0.9927, 0.2332], ["H", 0.9304, 0.6414, 0.2491], ["H", 0.6014, 0.7596, 0.7958], ["H", 0.6144, 0.4067, 0.9092], ["H", 0.1079, 0.9827, 0.8454], ["H", 0.2134, 0.8263, 0.8317]]}, "structure_after_r2scan": {"lattice_angstrom": [[12.271, 0.0, 0.0], [-6.135, 10.627, 0.0], [0.0, 0.0, 26.223]], "sites_fractional": [["Mo", 0.1264, 0.7123, 0.0634], ["Te", 0.7915, 0.3788, 0.9944], ["Te", 0.7917, 0.3786, 0.1322], ["Mo", 0.2906, 0.044, 0.0635], ["Te", 0.9591, 0.7123, 0.9951], ["Te", 0.959, 0.7128, 0.1315], ["Mo", 0.1251, 0.2116, 0.063], ["Te", 0.7921, 0.8787, 0.9942], ["Te", 0.7898, 0.8773, 0.1315], ["Mo", 0.2912, 0.5461, 0.0629], ["Te", 0.9588, 0.2127, 0.9945], ["Te", 0.9585, 0.214, 0.131], ["Mo", 0.4591, 0.8791, 0.0631], ["Te", 0.1253, 0.5465, 0.9941], ["Te", 0.1249, 0.5452, 0.1321], ["Mo", 0.4589, 0.3794, 0.0627], ["Te", 0.125, 0.0448, 0.9945], ["Te", 0.1252, 0.0451, 0.1319], ["Mo", 0.6251, 0.7113, 0.0625], ["Te", 0.2916, 0.3789, 0.9943], ["Te", 0.2923, 0.3797, 0.1307], ["Mo", 0.7922, 0.0451, 0.0628], ["Te", 0.4583, 0.7124, 0.9943], ["Te", 0.4592, 0.7121, 0.1315], ["Mo", 0.6252, 0.2124, 0.0631], ["Te", 0.2921, 0.8787, 0.9945], ["Te", 0.2927, 0.8787, 0.1321], ["Mo", 0.7917, 0.5448, 0.0634], ["Te", 0.456, 0.2095, 0.9951], ["Te", 0.458, 0.2134, 0.1314], ["Mo", 0.9582, 0.8795, 0.0633], ["Te", 0.6259, 0.5449, 0.9942], ["Te", 0.6253, 0.5454, 0.1318], ["Mo", 0.9586, 0.3804, 0.0627], ["Te", 0.6254, 0.046, 0.9943], ["Te", 0.627, 0.0461, 0.1311], ["O", 0.2781, 0.6312, 0.4662], ["Hf", 0.4087, 0.1531, 0.4731], ["Hf", 0.5682, 0.9258, 0.6576], ["O", 0.0004, 0.5701, 0.6591], ["O", 0.0091, 0.0522, 0.5844], ["Hf", 0.2151, 0.232, 0.419], ["O", 0.5029, 0.0971, 0.2385], ["O", 0.3587, 0.127, 0.722], ["Hf", 0.6602, 0.6498, 0.6442], ["O", 0.3418, 0.797, 0.5328], ["O", 0.4139, 0.2923, 0.5179], ["Hf", 0.9585, 0.6373, 0.4986], ["O", 0.029, 0.5113, 0.5141], ["O", 0.4014, 0.6162, 0.5534], ["O", 0.9615, 0.2746, 0.6237], ["O", 0.0309, 0.1863, 0.4206], ["O", 0.4297, 0.8293, 0.2671], ["O", 0.9224, 0.6808, 0.7563], ["O", 0.0789, 0.8191, 0.6651], ["O", 0.1221, 0.0064, 0.7226], ["O", 0.5331, 0.3796, 0.7016], ["O", 0.3865, 0.3275, 0.7911], ["Al", 0.5746, 0.8623, 0.2933], ["O", 0.811, 0.0891, 0.5483], ["O", 0.3191, 0.3741, 0.3558], ["Hf", 0.7642, 0.542, 0.7321], ["Hf", 0.9472, 0.7023, 0.6138], ["O", 0.9812, 0.3678, 0.7275], ["O", 0.9047, 0.2877, 0.4641], ["O", 0.2086, 0.1126, 0.4727], ["Al", 0.6411, 0.2611, 0.5654], ["Hf", 0.1867, 0.7201, 0.6708], ["Hf", 0.3026, 0.8171, 0.4537], ["Hf", 0.102, 0.9229, 0.3389], ["Hf", 0.5911, 0.0272, 0.4022], ["Hf", 0.856, 0.9967, 0.2888], ["O", 0.4213, 0.2547, 0.3034], ["Hf", 0.5224, 0.3954, 0.3603], ["O", 0.5319, 0.8776, 0.3552], ["Hf", 0.0796, 0.8416, 0.7646], ["O", 0.8933, 0.5544, 0.2491], ["O", 0.6846, 0.8054, 0.2949], ["Hf", 0.0105, 0.6146, 0.3797], ["O", 0.6934, 0.8472, 0.5321], ["O", 0.1544, 0.4373, 0.5637], ["Al", 0.8106, 0.1615, 0.6041], ["O", 0.4994, 0.1384, 0.5414], ["Hf", 0.2005, 0.619, 0.5504], ["O", 0.3249, 0.3791, 0.5808], ["Hf", 0.7978, 0.9237, 0.5919], ["O", 0.7666, 0.7875, 0.4024], ["O", 0.7543, 0.3733, 0.7044], ["O", 0.7305, 0.2889, 0.2721], ["O", 0.1069, 0.6988, 0.5799], ["O", 0.5312, 0.656, 0.47], ["O", 0.9308, 0.1534, 0.3264], ["O", 0.0448, 0.8862, 0.4078], ["O", 0.2299, 0.184, 0.6373], ["O", 0.4485, 0.7767, 0.6974], ["O", 0.5013, 0.8901, 0.4608], ["Al", 0.6706, 0.4861, 0.5466], ["O", 0.633, 0.4671, 0.7906], ["Hf", 0.9045, 0.3883, 0.6685], ["O", 0.2519, 0.0426, 0.576], ["Hf", 0.562, 0.2371, 0.6947], ["Hf", 0.342, 0.5296, 0.6237], ["O", 0.9273, 0.879, 0.3128], ["O", 0.1354, 0.7907, 0.8252], ["O", 0.286, 0.6697, 0.3603], ["O", 0.574, 0.2014, 0.7714], ["Hf", 0.0925, 0.9963, 0.531], ["O", 0.179, 0.1194, 0.3512], ["Hf", 0.5176, 0.2891, 0.8193], ["O", 0.7335, 0.2466, 0.6137], ["O", 0.8834, 0.5164, 0.4388], ["O", 0.7589, 0.2119, 0.3844], ["O", 0.2813, 0.9795, 0.3025], ["O", 0.1941, 0.2388, 0.2541], ["Hf", 0.3351, 0.8375, 0.3278], ["O", 0.3256, 0.5075, 0.7609], ["O", 0.8404, 0.7926, 0.6134], ["O", 0.5391, 0.0926, 0.3313], ["O", 0.1427, 0.2407, 0.7594], ["O", 0.6377, 0.8019, 0.6348], ["O", 0.8326, 0.694, 0.4693], ["Hf", 0.116, 0.2569, 0.5981], ["O", 0.2054, 0.6234, 0.7308], ["Al", 0.6684, 0.6449, 0.4468], ["O", 0.933, 0.4429, 0.3474], ["O", 0.7116, 0.3549, 0.5123], ["O", 0.5854, 0.3195, 0.8882], ["Hf", 0.7442, 0.6954, 0.3347], ["Al", 0.6437, 0.13, 0.2777], ["O", 0.3587, 0.1017, 0.8183], ["O", 0.5351, 0.041, 0.7032], ["Hf", 0.8872, 0.0986, 0.4779], ["Hf", 0.2377, 0.0148, 0.6642], ["Hf", 0.1533, 0.3926, 0.7339], ["O", 0.5959, 0.5731, 0.386], ["O", 0.59, 0.3583, 0.5933], ["Hf", 0.4172, 0.0079, 0.7675], ["O", 0.115, 0.4284, 0.3967], ["Hf", 0.4917, 0.4969, 0.7488], ["O", 0.4696, 0.5502, 0.6728], ["Al", 0.272, 0.2487, 0.3098], ["O", 0.8744, 0.6375, 0.35], ["O", 0.957, 0.0521, 0.2285], ["O", 0.5878, 0.5612, 0.5765], ["O", 0.4077, 0.2572, 0.4131], ["Al", 0.4267, 0.1145, 0.2965], ["Hf", 0.5182, 0.7857, 0.5148], ["O", 0.3077, 0.8927, 0.6365], ["O", 0.1094, 0.7149, 0.4466], ["Hf", 0.7874, 0.4495, 0.3045], ["O", 0.0982, 0.9894, 0.8155], ["Al", 0.9046, 0.8432, 0.439], ["O", 0.3681, 0.9324, 0.3952], ["O", 0.1323, 0.7676, 0.3371], ["O", 0.4154, 0.8602, 0.7987], ["O", 0.0167, 0.8165, 0.538], ["O", 0.7458, 0.0268, 0.4323], ["O", 0.2632, 0.6398, 0.6257], ["Al", 0.0346, 0.3705, 0.5098], ["Hf", 0.4391, 0.4819, 0.5131], ["O", 0.2484, 0.878, 0.7308], ["O", 0.5669, 0.1624, 0.443], ["O", 0.1939, 0.3877, 0.6613], ["O", 0.5306, 0.9407, 0.5862], ["O", 0.3046, 0.4091, 0.4569], ["Hf", 0.2881, 0.5395, 0.4053], ["O", 0.9407, 0.9657, 0.4832], ["Hf", 0.2337, 0.1466, 0.773], ["Hf", 0.38, 0.7033, 0.762], ["O", 0.3081, 0.9636, 0.4922], ["O", 0.6539, 0.5125, 0.3023], ["Hf", 0.9454, 0.2745, 0.3789], ["O", 0.4383, 0.1399, 0.636], ["O", 0.0538, 0.2372, 0.522], ["O", 0.7606, 0.034, 0.6455], ["O", 0.6068, 0.5016, 0.486], ["O", 0.7888, 0.5882, 0.6559], ["O", 0.6953, 0.0186, 0.2739], ["Hf", 0.7446, 0.3282, 0.4372], ["O", 0.5281, 0.6713, 0.7876], ["Hf", 0.3774, 0.9615, 0.5676], ["O", 0.8361, 0.5728, 0.5582], ["O", 0.6698, 0.3774, 0.3776], ["O", 0.6711, 0.6373, 0.7226], ["Hf", 0.3887, 0.2457, 0.5929], ["H", 0.2365, 0.2947, 0.2259], ["H", 0.0428, 0.1247, 0.2327], ["H", 0.4557, 0.011, 0.2262], ["H", 0.9514, 0.6407, 0.241], ["H", 0.6154, 0.7358, 0.7887], ["H", 0.642, 0.3975, 0.9048], ["H", 0.1199, 0.9742, 0.8491], ["H", 0.2153, 0.8132, 0.8402]]}, "definitions": "The barrier for holes is the channel's valence edge less the insulator's, and that for electrons is the insulator's conduction edge less the channel's. By our own rule, the glass's valence edge passes over one filled level for every 20 anions, which in oxides usually puts it 0.2 to 0.7 eV under the highest, and with nitrogen can put it further. Its conduction edge passes over up to as many empty levels that are spread over fewer than ten atoms.", "run_times": ["r²SCAN and HSE06 on the channel in our DFT code, 2 runs (3 to 12 atoms): 17 to 235 s each on 16 vCPUs (AMD EPYC, Intel Xeon).", "melt, quench and vibrations of the glass with PET-MAD, 6 runs (116 atoms): 1,861 to 2,797 s each on 4 vCPUs (AMD EPYC).", "r²SCAN relaxation of the glass in our DFT code, 6 runs (116 atoms): 190 to 754 s each on 16 vCPUs (AMD EPYC, Intel Xeon).", "levels of the glass in our DFT code, once with HSE06 and twice with dielectric-dependent PBE0, 6 runs (116 atoms): 586 to 992 s each on 16 vCPUs (AMD EPYC, Intel Xeon).", "melt and quench of the film with PET-MAD, 16 runs (157 atoms): 2,080 to 4,168 s each on 4 vCPUs (AMD EPYC).", "relaxation of the sheet on the film with PET-MAD and D3, 16 runs (193 atoms): 593 to 836 s each on 4 vCPUs (AMD EPYC).", "r²SCAN+rVV10 relaxation of the stack in our DFT code, 16 runs (193 atoms): 154 to 281 s each on 16 vCPUs (AMD EPYC, Intel Xeon)."]}